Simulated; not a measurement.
{"reaction": "[MoO₃(C₂H₃O₂)(OH)]²⁻ + C₂H₄O₂ ⇌ [MoO₃(C₂H₃O₂)₂(H₂O)]²⁻", "what": "Exchange of hydroxide, oxide or water for C₂H₄O₂, to give Mo(VI) with 2 × acetate, at a net charge of −2", "ligand": {"name": "acetate", "as_a_neutral_molecule": "C₂H₄O₂", "SMILES_without_its_movable_protons,_and_with_its_donors_numbered": "[O-:1]C(C)=[O:2]"}, "about": "An equilibrium in water at 25 °C and infinite dilution, of the sort that decides what wet etches, cleans and polishes dissolve and keep in solution. A complex here has one central atom, and is given in its lowest form found, with whatever number of bound waters that has. Ions and ligands are crossed to fill series, so many of these species would really precipitate, polymerise or react further, or form too slowly to be seen, and none of that is considered.", "series": ["Exchange of hydroxide, oxide or water for C₂H₄O₂, to give M(VI) with 2 × acetate, at a net charge of −2", "Exchange of hydroxide, oxide or water for L, with a charge of 0, to give Mo(VI) with 2 × L, at a net charge of −2", "Exchange of hydroxide, oxide or water for C₂H₄O₂, to give Mo(VI) with n × acetate, at a net charge of −2", "Exchange of hydroxide, oxide or water for C₂H₄O₂, to give Mo(VI) with 2 × acetate, at a net charge of q"], "method": {"solvent": "There are two models of the water, both inside a continuum. The fuller one gives each solute 12 explicit outer waters, beyond any that are bound to its centre. The other has no outer waters. The continuum has no hydrogen bonds, and hydrates small or highly charged ions too weakly, so without outer waters a reaction that neutralises charge is often too favourable by many powers of ten.", "structures": "The learned potential OrbMol-v2, with a cheap continuum and corrections from DFT, searched the number of bound waters, the donors, the protons' places, the shape and the conformation. The lowest forms were then relaxed in B3LYP-D4 by PySCF, in C-PCM water with SMD's radii, with def2-SVP on H to F, def2-TZVP on heavier atoms (less the main groups' f functions), and diffuse functions on N, chalcogens and halogens. They were ranked by their free energy in ωB97M-V, the main method, less 8 kJ/mol for each bound water, which is our estimate of its gain from outer waters. The lowest was given outer waters, as were any close second and any likely form with one or two more bound waters, which may last only among outer ones. The lowest of those was then taken, by that method and the potential's vibrations, or by DFT's own where those were in doubt. It's used in every method. The model with no outer waters uses the form from which that cluster was begun, which needn't be its own lowest. Except under its clusters, a species is described below as it is with no outer waters.", "outer_waters": "The learned potential searched about 250 arrangements of the outer waters on that form, and B3LYP-D4 relaxed the whole of the likeliest cluster in which the solute keeps its protons and ligands. Its vibrations are from one-sided differences of DFT's forces, less the potential's estimate of their anharmonic error. A solute X has the chemical potential of X(H₂O)₁₂, less that of (H₂O)₁₂ at a twelfth of the liquid's concentration. One minimum so stands for the liquid's many arrangements. Bound waters may come off as it relaxes, which leaves more than 12 outer ones, and those further ones are subtracted at water's own chemical potential. The solute's conformation isn't searched again among the waters, so it may keep an inner hydrogen bond that they would really open. A free ligand, or an ion with only water's ligands, usually has the mean of two or three independent searches. Any CCSD(T) value with outer waters is ωB97M-V's, plus what CCSD(T) changes in the reaction without them, in which each proton is for this counted as H₃O⁺ less H₂O. There is none if a species has another form among the waters.", "free_energies": "All methods share the terms for nuclear motion: a rigid rotor with B3LYP-D4's unscaled harmonic vibrations, from differences of its forces, with Grimme's free-rotor entropy for modes under about 100 cm⁻¹. Small imaginary wavenumbers, which waters' nearly free turns often give, count as real. The terms include the spin's multiplicity and the symmetry number, which for a complex and its clusters is that of its donors on the nearest ideal polyhedron, halved if it's chiral and its ligand isn't. A linear complex has the whole molecule's, if that is larger. Other forms, conformers and orbital degeneracy aren't counted. Solutes are at 1 mol/L, and water is the pure liquid.", "stand_ins": "So it searched again, with a closed-shell element standing in for the centre, for the forms and outer waters of [MoO₃(C₂H₃O₂)(OH)]²⁻, and for the forms and outer waters of [MoO₃(C₂H₃O₂)₂(H₂O)]²⁻. DFT relaxed both results with the real element, and the second was taken if it was clearly lower or a new form.", "energies": "Final energies are single points by PySCF, in the def2-TZVPD basis with density fitting, in SMD's continuum of water at 25 °C, with SMD18's radii for Br and I and at least 2 Å for each metal. Elements past Kr have def2's scalar-relativistic core potentials, and there is no other relativity, no spin–orbit coupling and no counterpoise correction. The second continuum is C-PCM, with 1.2 times the van der Waals radii (1.32 Å for H, and at least 2.4 Å for metals) and no surface tensions. The values in a vacuum are on the same structures. There most ions with two or more negative charges don't bind their last electrons, which only the basis holds in. CCSD(T) is a composite estimate of its basis limit in a vacuum, with ωB97M-V's solvation energy added: Hartree–Fock in quadruple zeta, MP2's correlation extrapolated from triple and quadruple zeta (both by PySCF), and Psi4's DLPNO-CCSD(T) less its local MP2 in triple zeta, with its normal cut-offs, but for a tight one on pairs and looser ones on triples. The bases are jun-cc-pV(n+d)Z for H, B to F and Al to Cl, cc-pwCVnZ for the d block, and aug-cc-pwCVnZ less its highest diffuse shell for the heavier p block, with core potentials from Cu on. The d block's outer cores and the heavier p block's d shells are correlated, and other cores are frozen. On 14 small reactions of ours, the local approximation was 0.014 eV (0.6% of their mean size) from canonical CCSD(T) on average, and at most 0.04 eV (3%), and bound every complex a little too weakly. The local approximation can err more for a metal's oxo ions than for other species. On seven such reactions it was within 0.04 eV of canonical CCSD(T) for four, and off by 1.0, 2.2 and 2.3 powers of ten for the rest, the last being for HMnO₄'s pKa with no outer waters, which it puts at −2.0 against the canonical −4.3 (about 50% off).", "water": "With outer waters, a water molecule's chemical potential is the step from (H₂O)₁₂ to (H₂O)₁₃, by the means of about 16 searches of each. Without them, it's that of one molecule in the continuum, at 55.34 mol/L.", "properties": "Charges, spins and Wiberg's bond orders are of ωB97M-V's orbitals in SMD, in intrinsic atomic orbitals that are built on the free atoms' Hartree–Fock orbitals. The frontier levels are that calculation's too, where the lowest empty one is often a diffuse state, and the dipole is about the centre of mass.", "tests": "Of 464 species that were searched again with twice the starts, 13 came out over 14 kJ/mol lower with outer waters, which is 2.5 powers of ten in a constant, and 13 as much higher. The largest fall was 25 kJ/mol. Of 925 searches of outer waters on ions that had several, 1 ended over 25 kJ/mol above their middle one, or the lower of two. Such a stray is left out, but wouldn't be noticed in a complex with a ligand, which nearly always has only one. In 189 reactions with no outer waters, ωB97M-V/def2-QZVPPD was 2.9 kJ/mol from the main method on average (4.2% of their free energies' mean size). In 189 reactions with no outer waters, ωB97M-V by Psi4 was 0.9 kJ/mol from the main method on average (1.3% of their free energies' mean size).", "runs": "The runs below include those on rival forms, whose warnings needn't apply to the forms that are used."}, "doubts": ["Some of these results are doubtful; see the notes after them."], "results": [{"model": "with 12 outer waters", "equation": "[MoO₃(C₂H₃O₂)(OH)]²⁻ + C₂H₄O₂ ⇌ [MoO₃(C₂H₃O₂)₂(H₂O)]²⁻", "known_error": "We found too few measured constants of this sort to check it. As a rough guide, this is the check of our binding constants. Against 553 binding constants that were measured, or follow from measured constants, ωB97M-V's values with 12 outer waters were 2.5 powers of ten off on average (50% of their mean size), with a mean error of +1.8.", "scatter": "Independent searches of one solute's outer waters scatter by about 6 kJ/mol, which here is a standard deviation of about 1.5 in the value.", "log₁₀ K of exchange": {"ωB97M-V": 2.7, "PBE0-D3(BJ)": 0.7, "r²SCAN-D4": 2.7, "CCSD(T)": 4.4}, "agreement": "The 4 methods agree in sign, and span 3.7, or 137% of ωB97M-V's value. They share the structures and the model of the water, whose errors aren't in that spread."}, {"model": "with no outer waters", "equation": "[MoO₃(C₂H₃O₂)(OH)]²⁻ + C₂H₄O₂ ⇌ [MoO₃(C₂H₃O₂)₂(H₂O)]²⁻", "known_error": "We found too few measured constants of this sort to check it. As a rough guide, this is the check of our binding constants. Against 553 binding constants that were measured, or follow from measured constants, ωB97M-V's values with no outer waters were 9.3 powers of ten off on average (185% of their mean size), with a mean error of +9.3.", "log₁₀ K of exchange": {"ωB97M-V": 1.0, "PBE0-D3(BJ)": 1.0, "r²SCAN-D4": 2.6, "LC-ωPBE-D3(BJ)": 0.8, "CCSD(T)": 2.7}, "agreement": "The 5 methods agree in sign, and span 1.9, or 190% of ωB97M-V's value. They share the structures and the model of the water, whose errors aren't in that spread.", "in_another_continuum": {"ωB97M-V in C-PCM": 2.5}}], "free_energy's_parts_kJ_per_mol": {"ωB97M-V energy in a vacuum": -75.9, "ωB97M-V SMD solvation": 14.4, "B3LYP-D4 nuclear motion, with spin and symmetry": 55.6, "total with no outer waters": -5.9, "ωB97M-V change to the model with outer waters": -9.5, "total with 12 outer waters": -15.4}, "species": [{"species": "[MoO₃(C₂H₃O₂)(OH)]²⁻", "spin": "singlet", "coordination_number": 5, "shape": "distorted trigonal bipyramidal", "opposite_each_other": ["O and carboxyl O of C₂H₃O₂"], "bonds_to_the_centre": [{"donor": "carboxyl O of C₂H₃O₂", "B3LYP-D4_lengths_Å": [2.482], "ωB97M-V_bond_orders": [0.15]}, {"donor": "O", "B3LYP-D4_lengths_Å": [1.741, 1.746, 1.746], "ωB97M-V_bond_orders": [1.51, 1.45, 1.45]}, {"donor": "OH", "B3LYP-D4_lengths_Å": [1.955], "ωB97M-V_bond_orders": [0.66]}], "ωB97M-V_charges_e": {"Mo": 1.84, "C₂H₃O₂": -0.86, "O, on average": -0.82, "OH": -0.52}, "most_positive_proton": {"on": "O", "ωB97M-V_charge_e": 0.388, "B3LYP-D4_bond_length_Å": 0.974}, "ωB97M-V_levels_eV": {"highest filled": -9.568, "lowest empty": 0.992}, "ωB97M-V_dipole_D": 2.26, "ωB97M-V_SMD_solvation_energy_kJ_per_mol": -814.2, "CCSD_T1_diagnostic": 0.0234, "B3LYP-D4_zero_point_energy_kJ_per_mol": 189.1, "symmetry_number": 1, "searched": {"relaxations by the learned potential": 1056, "constitutions ranked by DFT": 61, "forms that DFT began to relax": 25}, "other_forms": [{"form": "[MoO₃(C₂H₃O₂)(OH)(H₂O)]²⁻", "spin": "singlet", "shape": "octahedral", "donors": {"carboxyl O of C₂H₃O₂": 1, "O": 3, "OH": 1, "H₂O": 1}, "free_energy_above_it_with_no_outer_waters_kJ_per_mol": {"ωB97M-V": 19.4, "PBE0-D3(BJ)": 21.0, "r²SCAN-D4": 11.6, "LC-ωPBE-D3(BJ)": 23.2}}], "forms_compared_with_outer_waters": {"about": "Each is from its own search, and as DFT left it. Their free energies are by ωB97M-V and the learned potential's vibrations, and are unsure by about 10 kJ/mol. ", "forms": [{"form": "[MoO₃(C₂H₃O₂)(OH)]²⁻", "spin": "singlet", "shape": "trigonal bipyramidal", "donors": {"carboxyl O of C₂H₃O₂": 1, "O": 3, "OH": 1}, "free_energy_kJ_per_mol": 0}, {"form": "[MoO₃(C₂H₃O₂)(OH)(H₂O)]²⁻", "spin": "singlet", "shape": "octahedral", "donors": {"carboxyl O of C₂H₃O₂": 1, "O": 3, "OH": 1, "H₂O": 1}, "free_energy_kJ_per_mol": 9}]}, "its_clusters_with_outer_waters": [{"hydrogen_bonds_given_to_the_outer_waters": 0, "hydrogen_bonds_taken_from_them": 9, "ωB97M-V_charge_on_them_e": -0.52, "B3LYP-D4_bonds_to_the_centre_Å": {"carboxyl O of C₂H₃O₂": [2.683], "O": [1.734, 1.745, 1.753], "OH": [1.916]}, "ωB97M-V_chemical_potential_less_that_with_no_outer_waters_kJ_per_mol": -21.2}]}, {"species": "C₂H₄O₂", "spin": "singlet", "the_ligands'_movable_protons_are_on": {"carboxyl O": 1}, "most_positive_proton": {"on": "O", "ωB97M-V_charge_e": 0.427, "B3LYP-D4_bond_length_Å": 0.976}, "ωB97M-V_most_negative_donor's_charge_e": -0.61, "ωB97M-V_levels_eV": {"highest filled": -10.77, "lowest empty": 0.988}, "ωB97M-V_dipole_D": 2.73, "ωB97M-V_SMD_solvation_energy_kJ_per_mol": -27.4, "CCSD_T1_diagnostic": 0.0145, "B3LYP-D4_zero_point_energy_kJ_per_mol": 159.4, "symmetry_number": 1, "searched": {"relaxations by the learned potential": 132, "constitutions ranked by DFT": 1, "forms that DFT began to relax": 3}, "its_clusters_with_outer_waters": [{"hydrogen_bonds_given_to_the_outer_waters": 1, "hydrogen_bonds_taken_from_them": 2, "ωB97M-V_charge_on_them_e": 0.03, "ωB97M-V_chemical_potential_less_that_with_no_outer_waters_kJ_per_mol": 9.3}, {"hydrogen_bonds_given_to_the_outer_waters": 1, "hydrogen_bonds_taken_from_them": 3, "ωB97M-V_charge_on_them_e": -0.03, "ωB97M-V_chemical_potential_less_that_with_no_outer_waters_kJ_per_mol": 13.1}, {"hydrogen_bonds_given_to_the_outer_waters": 1, "hydrogen_bonds_taken_from_them": 2, "ωB97M-V_charge_on_them_e": 0.03, "ωB97M-V_chemical_potential_less_that_with_no_outer_waters_kJ_per_mol": 9.5}]}, {"species": "[MoO₃(C₂H₃O₂)₂(H₂O)]²⁻", "spin": "singlet", "coordination_number": 6, "shape": "distorted octahedral", "opposite_each_other": ["H₂O and O", "O and carboxyl O of C₂H₃O₂", "O and carboxyl O of C₂H₃O₂"], "bonds_to_the_centre": [{"donor": "carboxyl O of C₂H₃O₂", "B3LYP-D4_lengths_Å": [2.245, 2.247], "ωB97M-V_bond_orders": [0.26, 0.26]}, {"donor": "O", "B3LYP-D4_lengths_Å": [1.743, 1.743, 1.743], "ωB97M-V_bond_orders": [1.5, 1.51, 1.5]}, {"donor": "H₂O", "B3LYP-D4_lengths_Å": [2.309], "ωB97M-V_bond_orders": [0.22]}], "ωB97M-V_charges_e": {"Mo": 1.79, "C₂H₃O₂, on average": -0.69, "O, on average": -0.79, "H₂O": -0.05}, "most_positive_proton": {"on": "O", "ωB97M-V_charge_e": 0.377, "B3LYP-D4_bond_length_Å": 1.0}, "ωB97M-V_levels_eV": {"highest filled": -9.834, "lowest empty": 0.893}, "ωB97M-V_dipole_D": 9.9, "ωB97M-V_SMD_solvation_energy_kJ_per_mol": -827.2, "CCSD_T1_diagnostic": 0.0221, "B3LYP-D4_zero_point_energy_kJ_per_mol": 356.3, "symmetry_number": 1, "searched": {"relaxations by the learned potential": 440, "constitutions ranked by DFT": 35, "forms that DFT began to relax": 18}, "other_forms": [{"form": "[MoO₃(C₂H₃O₂)₂]²⁻", "spin": "singlet", "shape": "octahedral", "donors": {"carboxyl O of C₂H₃O₂": 3, "O": 3}, "free_energy_above_it_with_no_outer_waters_kJ_per_mol": {"ωB97M-V": -9.2, "PBE0-D3(BJ)": -2.5, "r²SCAN-D4": -1.1, "LC-ωPBE-D3(BJ)": -9.1}}], "B3LYP-D4_harmonic_wavenumbers_cm⁻¹": "32 34 53 55 76 84 128 138 142 170 173 210 227 247 261 292 324 341 345 364 501 510 615 621 655 661 744 821 824 918 930 931 1022 1022 1032 1045 1046 1064 1342 1344 1406 1406 1422 1426 1445 1454 1553 1566 1623 3042 3043 3124 3124 3125 3145 3160 3160", "B3LYP-D4_atoms_Å": "Mo 0.000 0.000 0.000; O 1.327 -1.783 0.328; C 2.298 -2.085 1.101; C 2.772 -3.521 1.044; O 2.873 -1.266 1.862; H 1.912 -4.207 1.072; H 3.290 -3.682 0.085; H 3.463 -3.748 1.866; O 1.473 0.058 -1.694; C 2.491 0.766 -2.004; C 3.032 0.572 -3.403; O 3.047 1.577 -1.221; H 3.854 1.267 -3.616; H 2.222 0.713 -4.136; H 3.391 -0.464 -3.509; O -0.614 -0.225 1.616; O -0.471 1.623 -0.426; O -0.992 -1.027 -1.000; O 1.824 0.980 1.021; H 2.322 0.220 1.438; H 2.393 1.306 0.266", "forms_compared_with_outer_waters": {"about": "Each is from its own search, and as DFT left it. Their free energies are by ωB97M-V and the learned potential's vibrations, and are unsure by about 10 kJ/mol. ", "forms": [{"form": "[MoO₃(C₂H₃O₂)₂(H₂O)]²⁻", "spin": "singlet", "shape": "octahedral", "donors": {"carboxyl O of C₂H₃O₂": 2, "O": 3, "H₂O": 1}, "free_energy_kJ_per_mol": 0}, {"form": "[MoO₃(C₂H₃O₂)₂]²⁻", "spin": "singlet", "shape": "octahedral", "donors": {"carboxyl O of C₂H₃O₂": 3, "O": 3}, "free_energy_kJ_per_mol": 31}]}, "its_clusters_with_outer_waters": [{"hydrogen_bonds_given_to_the_outer_waters": 0, "hydrogen_bonds_taken_from_them": 10, "ωB97M-V_charge_on_them_e": -0.53, "B3LYP-D4_bonds_to_the_centre_Å": {"carboxyl O of C₂H₃O₂": [2.172, 2.262], "O": [1.743, 1.745, 1.753], "H₂O": [2.281]}, "ωB97M-V_chemical_potential_less_that_with_no_outer_waters_kJ_per_mol": -20.0}], "the_first_cluster's_B3LYP-D4_atoms_Å": "Mo 0.000 0.000 0.000; O 1.852 -1.277 -0.234; C 2.781 -1.586 0.593; C 3.597 -2.815 0.278; O 3.033 -0.911 1.622; H 2.929 -3.673 0.116; H 4.150 -2.648 -0.659; H 4.305 -3.034 1.086; O 1.123 0.918 -1.617; C 2.042 1.792 -1.789; C 2.547 1.952 -3.202; O 2.531 2.479 -0.859; H 3.072 2.907 -3.328; H 1.719 1.866 -3.919; H 3.251 1.129 -3.408; O -0.268 -0.875 1.486; O -1.012 1.413 0.137; O -0.807 -0.987 -1.204; O 1.530 1.189 1.204; H 2.190 0.504 1.504; H 2.006 1.776 0.553; O 1.420 -1.233 -4.697; H 1.527 -1.855 -3.930; H 1.398 -1.801 -5.481; O -3.647 -0.809 -1.379; H -2.696 -1.019 -1.300; H -3.644 0.174 -1.421; O -1.075 -0.323 -3.886; H -1.002 -0.556 -2.934; H -0.204 -0.590 -4.261; O -3.260 1.975 -1.420; H -2.482 1.851 -0.834; H -2.861 2.101 -2.317; O 0.360 -0.863 4.209; H 0.135 -0.838 3.255; H 1.249 -1.278 4.237; O 2.964 -1.991 4.137; H 3.103 -1.678 3.213; H 2.916 -2.957 4.067; O -0.248 4.225 -3.056; H 0.651 4.133 -3.406; H -0.148 4.136 -2.075; O -2.018 2.252 -3.866; H -1.317 2.899 -3.619; H -1.580 1.368 -3.911; O -0.676 -3.738 -1.251; H -0.371 -3.855 -0.324; H -0.850 -2.771 -1.292; O 0.033 3.942 -0.328; H -0.415 3.090 -0.126; H 0.977 3.699 -0.319; O 1.698 -2.835 -2.520; H 0.887 -3.318 -2.249; H 1.834 -2.226 -1.757; O 0.182 -3.620 1.441; H -0.436 -4.010 2.077; H 0.030 -2.649 1.509"}], "notes_on_the_results": {"doubts": ["[MoO₃(C₂H₃O₂)(OH)]²⁻: Other clusters with outer waters were dropped as DFT relaxed them (in 2 attempts, a ligand came off the centre), so any that lasted may be untypical."]}, "run_times": ["a search by a learned potential (OrbMol-v2, with a cheap continuum), with single points by B3LYP-D4 in C-PCM water in PySCF, 3 runs (3 to 19 atoms): 18 to 206 s each on 8 vCPUs (AMD EPYC).", "relaxation of the likeliest forms by B3LYP-D4 in C-PCM water, in PySCF, 8 runs (13 to 21 atoms): 56 to 765 s each on 8 vCPUs (AMD EPYC, Intel Xeon).", "a search by a learned potential (OrbMol-v2, with a cheap continuum), with single points and forces by B3LYP-D4 in C-PCM water in PySCF, 2 runs (19 atoms): 377 to 650 s each on 8 vCPUs (AMD EPYC).", "a search by a learned potential (OrbMol-v2, with a cheap continuum and a closed-shell stand-in for the centre), with single points by B3LYP-D4 in C-PCM water in PySCF (19 atoms): 237 s on 8 vCPUs (AMD EPYC).", "a search by a learned potential (OrbMol-v2, with a cheap continuum and a closed-shell stand-in for the centre), with single points and forces by B3LYP-D4 in C-PCM water in PySCF, 2 runs (19 atoms): 383 to 636 s each on 8 vCPUs (AMD EPYC).", "relaxation of the likeliest forms by B3LYP-D4 in C-PCM water, in PySCF, 2 runs (3 to 8 atoms): 17 to 38 s each on 4 vCPUs (AMD EPYC).", "vibrations by B3LYP-D4 in C-PCM water, in PySCF, 2 runs (3 to 8 atoms): 5 to 56 s each on 4 vCPUs (AMD EPYC).", "def2-TZVPD single points in PySCF, in four functionals in SMD water, and in ωB97M-V also in C-PCM and a vacuum, 14 runs (3 to 21 atoms): 11 to 1,329 s each on 4 vCPUs (AMD EPYC, Intel Xeon).", "vibrations by B3LYP-D4 in C-PCM water, in PySCF, 4 runs (13 to 21 atoms): 172 to 505 s each on 16 vCPUs (AMD EPYC, Intel Xeon).", "a search for forms with more bound waters by a learned potential (OrbMol-v2, with a cheap continuum), with single points by B3LYP-D4 in C-PCM water in PySCF, 2 runs (19 to 24 atoms): 48 to 74 s each on 8 vCPUs (AMD EPYC, Intel Xeon).", "a search of outer waters by a learned potential (OrbMol-v2, with a cheap continuum), 7 runs (44 to 57 atoms): 580 to 1,065 s each on 32 vCPUs (AMD EPYC, Intel Xeon).", "relaxation with outer waters by B3LYP-D4 in C-PCM water, in PySCF, 11 runs (44 to 57 atoms): 288 to 3,219 s each on 16 vCPUs (AMD EPYC, Intel Xeon).", "a search of outer waters by a learned potential (OrbMol-v2, with a cheap continuum), with a closed-shell stand-in for the centre, 4 runs (49 to 57 atoms): 1,185 to 1,481 s each on 32 vCPUs (AMD EPYC).", "def2-TZVPD single points in PySCF, in three functionals in SMD water (49 atoms): 1,142 s on 16 vCPUs (AMD EPYC).", "def2-TZVPD single points in PySCF, in three functionals in SMD water, 3 runs (52 to 57 atoms): 838 to 1,251 s each on 32 vCPUs (AMD EPYC).", "vibrations with outer waters by B3LYP-D4 in C-PCM water, in PySCF, 8 runs (44 to 57 atoms): 1,165 to 2,767 s each on 32 vCPUs (AMD EPYC, Intel Xeon).", "def2-TZVPD single points in PySCF, in three functionals in SMD water, 3 runs (44 atoms): 1,020 to 1,484 s each on 8 vCPUs (AMD EPYC, Intel Xeon).", "a search by a learned potential (OrbMol-v2, with a cheap continuum), with single points and forces by B3LYP-D4 in C-PCM water in PySCF (24 atoms): 489 s on 16 vCPUs (AMD EPYC).", "a search by a learned potential (OrbMol-v2, with a cheap continuum and a closed-shell stand-in for the centre), with single points and forces by B3LYP-D4 in C-PCM water in PySCF (24 atoms): 699 s on 16 vCPUs (AMD EPYC)."]}